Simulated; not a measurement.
{"formula": "Ba6Y2Ti4O17", "space_group": "P6_3/mmc", "property": "surface energy and band edges", "of": {"face": "(1 0 -1 0)", "termination": "Ba2O4 (out of Ba4Ti4O6), with 2 O at 0.91 Å, Ba2Ti4O2 (out of Ba4Ti4O6) at 1.68 Å and 8 O at 2.51 Å beneath it as cut"}, "method": {"name": "r²SCAN on a slab, with HSE06 for the band edges that are marked so", "program": "dft", "known_error": "In our tests on ten faces, ionisation energies were on average 0.4 eV off in HSE06 and 0.8 in r²SCAN, and up to 1.1 and 1.7 too low (MgO), and seven faces' affinities 0.3 and 0.4 eV off on average, and up to 0.9 and 1.2; the surface energy is untested."}, "notes": ["The band edges are the crystal's own, and leave out the face's states in the gap.", "The cut isn't flat, but goes round some atoms.", "The slab is bare and stoichiometric. A learned potential (PET-OMat) chose its cut and starting positions, from which r²SCAN relaxed it, with its middle held. A reconstruction may have been missed.", "The remaining notes are on the crystal's structure and ground state.", "In a wide-gap oxide of Ti, V, Nb, Ta, Mo or W, the gap in r²SCAN is typically 0 to 15% below the measured edge of absorption, by our tests."], "values": {"surface_energy_J_per_m2": 1.49, "ionisation_energy_eV": 5.76, "electron_affinity_eV": 2.54, "ionisation_energy_hse06_eV": 6.47, "electron_affinity_hse06_eV": 2.12, "gap_at_face_eV": 0.92, "filled_surface_states_above_valence_top_eV": 1.14, "empty_surface_states_below_conduction_bottom_eV": 1.15, "tensile_surface_stress_averaged_over_directions_N_per_m": 0.7, "outer_atoms_move_out_from_slab_middle_A": {"O": {"least": -0.18, "greatest": -0.04}, "Ba": -0.2}}, "structure": {"cell": {"a": 5.934, "c": 29.719}, "sites": [["Ba", "2a", 0, 0, 0], ["Ba", "2b", 0, 0, 0.25], ["Ba", "4f", "1/3", "2/3", 0.0897], ["Ba", "4f", "1/3", "2/3", 0.6843], ["Y", "4e", 0, 0, 0.1268], ["Ti", "4f", "1/3", "2/3", 0.2039], ["Ti", "4f", "1/3", "2/3", 0.5543], ["O", "4f", "1/3", "2/3", 0.005], ["O", "6h", 0.4819, 0.9638, 0.25], ["O", "12k", 0.1681, 0.3362, 0.5772], ["O", "12k", 0.1757, 0.3514, 0.1698]], "relaxed_in": "r²SCAN", "starting_structure": "a measured one from the Crystallography Open Database", "slab": {"atoms": 174, "thickness_A": 15.4, "surface_cell": {"a": 5.93, "b": 29.72, "gamma": 90.0}}}, "ground_state": {"method": "r²SCAN", "program": "dft", "energy_above_hull_meV_per_atom": 0, "magnetic_order": "none"}, "notes_on_the_results": {"notes": ["The cut breaks 22.7 Ba–O (2.72 to 3.00 Å) and 4.5 Y–O (2.21 to 2.27 Å) bonds per nm², besides 9.1 Ba–O (3.43 to 3.61 Å) contacts, for the two new faces together.", "Another cut of this face gives 1.46 J/m²."]}, "run_times": {"this_property": ["The learned potential PET-OMat, first guess at the structure, which DFT may not use (58 atoms): 12 s on 4 vCPUs (AMD EPYC).", "The learned potential PET-OMat, screening and relaxations of candidate slabs, 6 runs: from 8 s (at most 128 atoms) to 9.3 min (at most 200 atoms, 4 faces) on 16 vCPUs, summing to 32 min.", "r²SCAN single point, 17 runs: from 24 s (116 atoms, 8 k-points) to 27 min (174 atoms, 20 k-points, cell with vacuum) on 16 vCPUs (Intel Xeon), summing to 1.7 h.", "r²SCAN single point, 5 runs (cell with vacuum): from 20 min to 42 min (both of those: 232 atoms, 20 k-points) on 32 vCPUs (Intel Xeon), summing to 2.4 h.", "r²SCAN single point, 2 runs (58 atoms, 20 k-points): 71 to 85 s each on 4 vCPUs (Intel Xeon).", "r²SCAN relaxation in a fixed cell, 6 runs (cell with vacuum): from 1.7 min (116 atoms, 3 k-points, 9 steps) to 23 min (174 atoms, 14 k-points, 7 steps) on 16 vCPUs (Intel Xeon), summing to 40 min.", "r²SCAN relaxation in a fixed cell (232 atoms, 14 k-points, cell with vacuum, 11 steps): 31 min on 32 vCPUs (Intel Xeon).", "r²SCAN single point with band energies, 2 runs (174 atoms, 5 k-points, bands at 13 k-points, cell with vacuum): 4.2 to 5.4 min each on 16 vCPUs (Intel Xeon).", "r²SCAN single point with band energies (58 atoms, 16 k-points, bands at 1 k-point): 34 s on 4 vCPUs (Intel Xeon).", "r²SCAN single point with band energies (232 atoms, 20 k-points, bands at 12 k-points, cell with vacuum): 47 min on 32 vCPUs (Intel Xeon).", "HSE06 single point (58 atoms, 16 k-points): 74 s on 32 vCPUs (Intel Xeon).", "HSE06 single point, 2 runs (116 atoms, 3 k-points, cell with vacuum): 4.9 to 10 min each on 16 vCPUs (Intel Xeon).", "Together these used 171 vCPU-hours.", "These runs were for 6 cuts of its faces together."]}}